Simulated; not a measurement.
{"step": "MoHCp(CO)3* → MoH(CO)3* + (Cp)*", "covered_by": "(Cp)*, 3 in the cell, or 1.7 a nm²", "abbreviations": {"Cp": "cyclopentadienyl, C5H5"}, "face": "Mo(110)", "about": "Part of a network of reactions for the thermal atomic layer deposition of Mo on itself. The slab was cut from the crystal at rev-vdW-DF2's lattice (a = 3.149 Å), and is 6.7 Å thick, with its lowest 50% of atoms held. In rev-vdW-DF2's tests of this slab with Cl, CO and an adatom, a finer k-mesh than the energies' moved an energy of adsorption by up to 0.03 eV (1.5%), a wider cell (where the site was the same) by 0.02 eV (0.8%), and more held layers by 0.02 eV (0.9%), where the percentages are of those energies' mean size. ", "method": "Plane-wave PAW DFT in our DFT code. rev-vdW-DF2 made the structures and vibrations, from starts that learned potentials proposed, and r²SCAN+rVV10, optB88-vdW and RPBE are single points on those structures. optB88-vdW is close kin to rev-vdW-DF2, so their agreement shows little. RPBE has no dispersion, so it binds large fragments too weakly, to the slab and to each other. A star marks what is adsorbed. Energies are electronic, with no zero-point energy unless they say so. PET-MAD ran with D3 dispersion. The slab is Mo100, with its lowest 50 atoms held, in a cell of 1.75 nm² by 25 Å, with a dipole correction. Its k-mesh is 2×2 shifted for structures and 3×3 for energies, which are extrapolated from a Gaussian smearing of 0.2 eV. Each energy had a search for lower electronic states. rev-vdW-DF2's also tested for a magnet, and the other methods have spin only where it found one. In a bond or a structure the slab's atoms are marked (s) and the layer's (l), and z is from the slab's highest atom under the layer alone. Atoms count as bonded within 1.22 times the sum of their covalent radii plus 0.1 Å, and hollows of different stacking aren't told apart. Wavenumbers are with the slab held still, so by the reduced mass the stretch of a bond to one of its atoms is too low, by up to about half where that atom is much the lighter. The layer is held still too, so the stretch of a heavy atom's bond to one of its light atoms can be several times too low. The layer's copies are spectators, and whatever the equation names is added to them. Every structure has that same count, which stay whole on the slab but are arranged anew, and its energy is taken against the layer alone, as its own search arranged it, which needn't be the lowest way. What is added can squeeze the spectators into the rest of a small cell, which can cost more than on a wide face at this coverage. Only a metal atom that is added, bare or in a complex, may bond to spectators, and not if one of its ligands is their like. Any other bond to one counts as another species, and so as another step. Whether such a layer would form, or last at a process's temperature, isn't tested here. Each reactant and product is at its lowest found, in a cell of its own with the whole layer. But MoHCp(CO)3* was sought by landing the free molecule, so a lower form may lie behind a barrier. A path may pass through such a form, and the values still count from the given one.", "the_layer_alone_in_rev-vdW-DF2": {"copies_by_their_bonds": {"C to 1 Mo; C to 2 Mo (×4)": 3}}, "search": "The learned potential PET-MAD began 32 scans, tried tops in 48 further arrangements of the spectators, and refined the lowest. DFT tried 4 of its lowest paths, and a lower one may exist. Moves between sites, of the spectators too, are taken to be faster than the step.", "known_errors": ["Against 15 barriers of small molecules on Ru, Rh, Ir and NiAl, derived from measurements (three are those of functionals that match molecular beams, one of them RPBE), the mean absolute error was 0.41 eV (46% of the mean size) in rev-vdW-DF2, 0.50 (55%) in r²SCAN+rVV10, 0.35 (39%) in optB88-vdW and 0.16 (18%) in RPBE. On average rev-vdW-DF2 put the 7 from the gas 0.56 eV (77%) too low, the 5 splittings on the surface 0.29 eV (31%) too low and the 3 recombinations 0.28 eV (22%) too high. In rev-vdW-DF2, 29 differences between them of over 0.2 eV (0.87 on average) were 58% off, and 86% had the right sign. So rev-vdW-DF2 missed our pass mark (0.2 eV and 25%, with differences under 50% off and 85% right in sign). RPBE met it. Trends between faces are barely tested. No measured case had a halogen, a precursor or a large ligand, or was on Mo or a silicide.", "In all 26 whole reactions that were checked against tabulated enthalpies (of metal halides, carbonyls and RuO₄), all four methods put the way from the gaseous precursor to the film too far uphill, by a mean 1.6 to 1.9 eV a molecule (47% to 57% of the mean size). Their spread doesn't show this error, and how it's shared among the steps is unknown.", "That check is of clean faces. Among spectators only two values were checked, water's binding among O on Ru and CO's barrier to burning among O on Rh (with 0.44 of a layer, against the measured 0.5), and the mean absolute error was 0.18 eV (20% of the mean size) in rev-vdW-DF2, 0.33 (37%) in r²SCAN+rVV10, 0.18 (21%) in optB88-vdW and 0.27 (30%) in RPBE. These are too few for a pass.", "A lower arrangement may exist. A fragment that is no step's reactant has seldom had such a start.", "Of 161 random states and tops on covered faces, a search twice as long from another seed found one lower by over 0.1 eV for 29 (18%), by 1.12 eV at most, and only a higher one for 25. It found one for 1 of the 2 that had none.", "In 14 random cases with no spin in the narrower cells, VASP's r²SCAN+rVV10 gave the saddles' heights over their two ends within 0.008 eV of this program's on average (1.0% of their mean size), and 0.04 eV at worst."], "outcome": "On the lowest proposed path DFT couldn't converge this step's saddle, so the barrier is only an estimate, which may be too high or too low. The top is no stationary point: DFT relaxed it with its reacting coordinates held where PET-MAD's path was highest, and with springs on any other bond within the adsorbate that was about to part. ", "entrance": "PET-MAD pressed the molecule through the layer onto the slab and lifted it off in several ways, and DFT relaxed only the highest point of the lowest one or two, with the height of its centre held and springs that keep its bonds from stretching far, which can raise it. A point whose layer then moved by over 0.8 Å is passed over, so the easiest way in may be lower. It lay 4.8 Å from the slab, and at -0.34 eV against the free molecule in rev-vdW-DF2. So no clear barrier over the gas was seen, but the potential may hide one further in.", "in_rev-vdW-DF2": {"apart": {"MoHCp(CO)3*": "Mo to 3 Mo; C to 3 Mo (×2); O to 2 Mo (×2); C to 2 Mo; O to 1 Mo; H to 1 Mo"}, "at_the_top": {"bonds_to_the_slab_Å": {"Mo1–Mo(s)": [2.68, 2.69, 2.86], "C10–Mo(s)": [2.41], "C12–Mo(s)": [2.1, 2.19, 2.25, 2.59], "O13–Mo(s)": [2.09, 2.25], "C14–Mo(s)": [2.15, 2.21, 2.35], "O15–Mo(s)": [2.16], "C16–Mo(s)": [2.24, 2.25, 2.27, 2.69], "O17–Mo(s)": [2.08, 2.28], "H18–Mo(s)": [1.9]}, "own_bonds_Å": {"Mo1–C2": 2.61, "C2–C4": 1.4, "C4–C6": 1.43, "C6–C8": 1.4, "C2–C10": 1.47, "C8–C10": 1.45, "Mo1–C12": 2.03, "C12–O13": 1.37, "Mo1–C14": 2.08, "C14–O15": 1.3, "Mo1–C16": 2.03, "C16–O17": 1.37, "Mo1–H18": 2.04}, "bader_charge_e": -3.64, "bader_charges_e": {"Mo1": 1.09, "C2": -0.13, "C4": -0.07, "C6": -0.02, "C8": -0.13, "C10": -0.19, "C12": -0.3, "O13": -1.07, "C14": -0.12, "O15": -1.08, "C16": -0.31, "O17": -1.07}, "work_function_eV": {"the_layer_alone": 3.71, "with_it": 3.84}, "wavenumbers_cm-1": "13 99 120 136 147 152 164 199 210 245 251 268 269 294 323 344 357 401 413 444 448 521 538 564 578 603 637 655 715 723 732 768 805 830 844 955 988 1032 1041 1045 1051 1083 1198 1215 1263 1277 1343 1379 1433 2973 2986 3070 3098 3125", "to_the_nearest_spectators_Å": ["H11–H(l) 2.12", "H9–H(l) 2.25", "O15–H(l) 2.55"]}}, "notes": ["The clean face's top is no saddle."], "doubts": ["Some of these results are doubtful; see the notes after them."], "notes_on_the_results": {"doubts": ["In rev-vdW-DF2 1 of 5 starts of MoHCp(CO)3* didn't stay as they were. The lowest of those became MoCp(CO)3* + H*, 1.11 eV below the given state, which may be short-lived.", "On PET-MAD 13 of 56 starts of MoHCp(CO)3* broke up, so it may split where it reaches the slab, as most of those starts put it in a ready hole in the layer. Its state is only the lowest that stayed whole."]}, "run_times": ["a search for a fragment's layers with the learned potential PET-MAD (190 atoms): 2,971 s on 16 vCPUs (AMD EPYC).", "anneals by molecular dynamics, and relaxations with a learned potential, and not DFT (130 atoms): 124 s on one shared H100.", "relaxations with a learned potential, and not DFT (130 atoms): 2 s on one shared H100.", "rev-vdW-DF2 relaxation of a slab in our DFT code, 4 runs (130 atoms): 155 to 189 s each on 16 vCPUs (AMD EPYC).", "rev-vdW-DF2 single point on a slab in our DFT code, with a search for lower electronic states, 2 runs (130 atoms): 88 to 773 s each on 16 vCPUs (AMD EPYC).", "a search for a fragment's poses with the learned potential PET-MAD (118 atoms): 1,747 s on 16 vCPUs (AMD EPYC).", "a search for a step's saddles with the learned potential PET-MAD, 2 runs (118 to 148 atoms): 4,339 to 4,676 s each on 16 vCPUs (AMD EPYC, Intel Xeon).", "a search for a fragment's poses among spectators with the learned potential PET-MAD (148 atoms): 2,162 s on 16 vCPUs (Intel Xeon).", "rev-vdW-DF2 search for a saddle and its ends in our DFT code, with the learned potential PET-MAD choosing the steps (148 atoms): 21,542 s on 16 vCPUs (Intel Xeon).", "r²SCAN+rVV10 single point on a slab in our DFT code, with a search for lower electronic states, 2 runs (130 to 148 atoms): 260 to 538 s each on 16 vCPUs (AMD EPYC, Intel Xeon).", "optB88-vdW single point on a slab in our DFT code, with a search for lower electronic states, 2 runs (130 to 148 atoms): 120 to 161 s each on 16 vCPUs (AMD EPYC).", "RPBE single point on a slab in our DFT code, with a search for lower electronic states, 2 runs (130 to 148 atoms): 71 to 143 s each on 16 vCPUs (AMD EPYC).", "a run of our DFT code that needed more memory (148 atoms): 497 s on 16 vCPUs (AMD EPYC).", "rev-vdW-DF2 single point on a slab in our DFT code, with a search for lower electronic states (148 atoms): 285 s on 32 vCPUs (AMD EPYC).", "rev-vdW-DF2 force constants of an adsorbate by finite differences in our DFT code, 3 runs (148 atoms): 1,411 to 4,652 s each on 16 vCPUs (AMD EPYC, Intel Xeon)."]}